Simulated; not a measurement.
{"series": "Ions by the loss of Cl from NFₙCl, in the gas", "what_changes": "the number of F ligands, n", "about": "These values are gathered from the members' own records, and the series may have further members that aren't given here. A pair of members is compared in the methods that have both. The methods disagree on it if two put it in opposite orders, each by more than any stated margin, and it's otherwise too close to tell if one is within that margin. Signs are counted likewise. A percentage is null where the mean size is within the margin. Agreement between methods doesn't show that they're right.", "quantities": [{"quantity": "the threshold at 0 K of dissociative attachment, with the electron on what is lost, in eV", "methods_and_checks": ["A threshold is the least energy that an electron has to bring for the parts at rest, with no barrier or resonance calculated, and a negative one means that the step gives out energy. Single points in PySCF, in a triple-zeta basis with diffuse functions (quadruple zeta for CCSD(T)), on ωB97X-D3(BJ) structures, with a shared spin–orbit shift and, unless the value is vertical, zero-point energy. A member may never have been made. Each ion has the lowest form that any start reached. Other isomers weren't searched for, and may lie lower. Thresholds of attachment aren't checked against measurements."], "members": [{"member": "e⁻ + NCl → N + Cl⁻", "ωB97M-V": -0.75, "PBE0-D3(BJ)": -0.52, "r²SCAN-D4": -0.55, "B2GP-PLYP-D3(BJ)": -0.86, "CCSD(T)": -0.91}, {"member": "e⁻ + NFCl → NF + Cl⁻", "ωB97M-V": -1.53, "PBE0-D3(BJ)": -1.44, "r²SCAN-D4": -1.45, "B2GP-PLYP-D3(BJ)": -1.65, "CCSD(T)": -1.58}, {"member": "e⁻ + NF2Cl → NF2 + Cl⁻", "ωB97M-V": -2.09, "PBE0-D3(BJ)": -2.11, "r²SCAN-D4": -2.13, "B2GP-PLYP-D3(BJ)": -2.19, "CCSD(T)": -2.05}], "agreement": {"margin": 0.05, "all methods": {"on_each_member's_sign": {"agree": 3, "disagree": 0}, "on_each_pair's_order": {"agree": 3, "disagree": 0}}, "PBE0-D3(BJ) against ωB97M-V": {"on_each_member's_sign": {"agree": 3, "disagree": 0}, "on_each_pair's_order": {"agree": 3, "disagree": 0}, "mean_difference": 0.1, "mean_absolute_difference_as_percent_of_the_mean_size": 7.8, "mean_absolute_difference_in_changes_between_members_as_percent_of_their_mean_size": 18.7}, "r²SCAN-D4 against ωB97M-V": {"on_each_member's_sign": {"agree": 3, "disagree": 0}, "on_each_pair's_order": {"agree": 3, "disagree": 0}, "mean_difference": 0.08, "mean_absolute_difference_as_percent_of_the_mean_size": 7.3, "mean_absolute_difference_in_changes_between_members_as_percent_of_their_mean_size": 17.9}, "B2GP-PLYP-D3(BJ) against ωB97M-V": {"on_each_member's_sign": {"agree": 3, "disagree": 0}, "on_each_pair's_order": {"agree": 3, "disagree": 0}, "mean_difference": -0.11, "mean_absolute_difference_as_percent_of_the_mean_size": 7.6, "mean_absolute_difference_in_changes_between_members_as_percent_of_their_mean_size": 1.5}, "CCSD(T) against ωB97M-V": {"on_each_member's_sign": {"agree": 3, "disagree": 0}, "on_each_pair's_order": {"agree": 3, "disagree": 0}, "mean_difference": -0.0567, "mean_absolute_difference_as_percent_of_the_mean_size": 5.7, "mean_absolute_difference_in_changes_between_members_as_percent_of_their_mean_size": 14.9}}}, {"quantity": "the threshold at 0 K of dissociative ionisation, in eV", "methods_and_checks": ["A threshold is the least energy that an electron has to bring for the parts at rest, with no barrier or resonance calculated, and a negative one means that the step gives out energy. Single points in PySCF, in a triple-zeta basis with diffuse functions (quadruple zeta for CCSD(T)), on ωB97X-D3(BJ) structures, with a shared spin–orbit shift and, unless the value is vertical, zero-point energy. A member may never have been made. Each ion has the lowest form that any start reached. Other isomers weren't searched for, and may lie lower. The check that follows covers only the members that are marked as within it. On 16 measured thresholds of dissociative ionisation (of halomethanes, three hydrides and three carbonyls), ωB97M-V is off by a mean of 0.25 eV (2.1%), which passes the limit of 3% that was set beforehand, as do its trends."], "members": [{"member": "e⁻ + NCl → N⁺ + Cl + 2 e⁻", "ωB97M-V": 17.36, "PBE0-D3(BJ)": 17.7, "r²SCAN-D4": 17.82, "B2GP-PLYP-D3(BJ)": 17.15, "CCSD(T)": 17.11}, {"member": "e⁻ + NFCl → NF⁺ + Cl + 2 e⁻", "ωB97M-V": 14.25, "PBE0-D3(BJ)": 14.46, "r²SCAN-D4": 14.58, "B2GP-PLYP-D3(BJ)": 14.16, "CCSD(T)": 14.14}, {"member": "e⁻ + NF2Cl → NF2⁺ + Cl + 2 e⁻", "ωB97M-V": 13.03, "PBE0-D3(BJ)": 13.12, "r²SCAN-D4": 13.15, "B2GP-PLYP-D3(BJ)": 13.01, "CCSD(T)": 13.04}], "agreement": {"margin": 0.05, "all methods": {"on_each_member's_sign": {"agree": 3, "disagree": 0}, "on_each_pair's_order": {"agree": 3, "disagree": 0}}, "PBE0-D3(BJ) against ωB97M-V": {"on_each_member's_sign": {"agree": 3, "disagree": 0}, "on_each_pair's_order": {"agree": 3, "disagree": 0}, "mean_difference": 0.213, "mean_absolute_difference_as_percent_of_the_mean_size": 1.4, "mean_absolute_difference_in_changes_between_members_as_percent_of_their_mean_size": 5.8}, "r²SCAN-D4 against ωB97M-V": {"on_each_member's_sign": {"agree": 3, "disagree": 0}, "on_each_pair's_order": {"agree": 3, "disagree": 0}, "mean_difference": 0.303, "mean_absolute_difference_as_percent_of_the_mean_size": 2.0, "mean_absolute_difference_in_changes_between_members_as_percent_of_their_mean_size": 7.9}, "B2GP-PLYP-D3(BJ) against ωB97M-V": {"on_each_member's_sign": {"agree": 3, "disagree": 0}, "on_each_pair's_order": {"agree": 3, "disagree": 0}, "mean_difference": -0.107, "mean_absolute_difference_as_percent_of_the_mean_size": 0.7, "mean_absolute_difference_in_changes_between_members_as_percent_of_their_mean_size": 4.4}, "CCSD(T) against ωB97M-V": {"on_each_member's_sign": {"agree": 3, "disagree": 0}, "on_each_pair's_order": {"agree": 3, "disagree": 0}, "mean_difference": -0.117, "mean_absolute_difference_as_percent_of_the_mean_size": 0.8, "mean_absolute_difference_in_changes_between_members_as_percent_of_their_mean_size": 6.0}}}, {"quantity": "the threshold at 0 K of dissociative attachment, with the electron on what remains, in eV", "methods_and_checks": ["A threshold is the least energy that an electron has to bring for the parts at rest, with no barrier or resonance calculated, and a negative one means that the step gives out energy. Single points in PySCF, in a triple-zeta basis with diffuse functions (quadruple zeta for CCSD(T)), on ωB97X-D3(BJ) structures, with a shared spin–orbit shift and, unless the value is vertical, zero-point energy. A member may never have been made. Each ion has the lowest form that any start reached. Other isomers weren't searched for, and may lie lower. Thresholds of attachment aren't checked against measurements."], "members": [{"member": "e⁻ + NFCl → NF⁻ + Cl", "ωB97M-V": 1.8, "PBE0-D3(BJ)": 1.99, "r²SCAN-D4": 2.03, "B2GP-PLYP-D3(BJ)": 1.7, "CCSD(T)": 1.74}, {"member": "e⁻ + NF2Cl → NF2⁻ + Cl", "ωB97M-V": 0.41, "PBE0-D3(BJ)": 0.59, "r²SCAN-D4": 0.63, "B2GP-PLYP-D3(BJ)": 0.29, "CCSD(T)": 0.39}], "agreement": {"margin": 0.05, "all methods": {"on_each_member's_sign": {"agree": 2, "disagree": 0}, "on_each_pair's_order": {"agree": 1, "disagree": 0}}, "PBE0-D3(BJ) against ωB97M-V": {"on_each_member's_sign": {"agree": 2, "disagree": 0}, "on_each_pair's_order": {"agree": 1, "disagree": 0}, "mean_difference": 0.185, "mean_absolute_difference_as_percent_of_the_mean_size": 16.7, "mean_absolute_difference_in_changes_between_members_as_percent_of_their_mean_size": 0.7}, "r²SCAN-D4 against ωB97M-V": {"on_each_member's_sign": {"agree": 2, "disagree": 0}, "on_each_pair's_order": {"agree": 1, "disagree": 0}, "mean_difference": 0.225, "mean_absolute_difference_as_percent_of_the_mean_size": 20.4, "mean_absolute_difference_in_changes_between_members_as_percent_of_their_mean_size": 0.7}, "B2GP-PLYP-D3(BJ) against ωB97M-V": {"on_each_member's_sign": {"agree": 2, "disagree": 0}, "on_each_pair's_order": {"agree": 1, "disagree": 0}, "mean_difference": -0.11, "mean_absolute_difference_as_percent_of_the_mean_size": 10.0, "mean_absolute_difference_in_changes_between_members_as_percent_of_their_mean_size": 1.4}, "CCSD(T) against ωB97M-V": {"on_each_member's_sign": {"agree": 2, "disagree": 0}, "on_each_pair's_order": {"agree": 1, "disagree": 0}, "mean_difference": -0.04, "mean_absolute_difference_as_percent_of_the_mean_size": 3.6, "mean_absolute_difference_in_changes_between_members_as_percent_of_their_mean_size": 2.9}}}]}